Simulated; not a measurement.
{"formula": "BiInS3", "space_group": "P2_1/m", "property": "doping limits", "method": {"name": "r²SCAN+rVV10 supercells of the charged native defects, at one k-point, corrected for their size, and set against HSE06's band edges", "program": "VASP 6.6.1, with our DFT code for the band edges and the permittivity, and pydefect 0.10.1 for the correction", "known_error": "Where two crystals' limits differed by 0.75 eV or more, the one with the lower value had reached the higher measured carrier density in 26 of 26 p-type pairs, mostly against three oxides, and 36 of 47 n-type ones, and in wide gaps the limits can be too hopeful by 0.7 eV or more."}, "notes": ["The limits are from vacancies of Bi, In and S; interstitial Bi, In and S; the antisites S on Bi, S on In, Bi on In, In on S, Bi on S and In on Bi. Net charges are in brackets, with any spin. With its electrons paired, each is taken at its usual charges, or, if it has none, at growing charges of both signs, up to one that is too great for it, and beyond 4 only as far as its ions' full charges lead. Unpaired electrons are tried where one of those states has a level for them. A listed state needn't be the defect's stable one anywhere in the gap, and at a high charge may include carriers that the host traps beside it. The supercell has 50 atoms, and its images lie 10.2 Å apart. There, at one mean-value k-point, away from Γ, VASP relaxed 71 defect structures with PBEsol, and then, with r²SCAN+rVV10, each defect's best at each charge that it held. A relaxation stops, often at its first step in the second functional, once it is predicted to gain under 4 meV more in the first or 8 meV in the second, and that gain is counted. One that runs out of steps may have up to 50 meV left. The size correction (after Kumagai and Oba) uses a static permittivity of 14 to 48 by axis.", "A limit is the Fermi level at which the first of these native defects costs nothing, and says nothing of whether a dopant dissolves or is shallow.", "The remaining notes are on the crystal's structure and ground state.", "Without spin–orbit coupling, the gap in r²SCAN+rVV10 of a compound of Pb, Bi or Po can be far wider than the real one, as it is in PbTe and Bi₂Te₃.", "With spin–orbit coupling a gap in r²SCAN+rVV10 is usually too narrow, so it needn't be nearer the real one than the gap without."], "caution": "Some of these results are doubtful; see the notes after them.", "structure": {"cell": {"a": 6.535, "b": 3.887, "c": 9.791, "beta": 92.66}, "sites": [["Bi", "2e", 0.1092, 0.25, 0.3512], ["In", "2e", 0.7436, 0.25, 0.9946], ["S", "2e", 0.0713, 0.25, 0.851], ["S", "2e", 0.4269, 0.25, 0.1474], ["S", "2e", 0.748, 0.25, 0.4799]], "relaxed_in": "r²SCAN+rVV10", "starting_structure": "a calculated one from the Materials Project"}, "values": {"host_band_gap_eV": 1.97, "p_type_limit_above_valence_band_eV": 0.67, "n_type_limit_below_conduction_band_eV": 0.23, "growth_for_these_limits": "the best for each doping"}, "ground_state": {"method": "r²SCAN+rVV10", "program": "our DFT code", "energy_above_hull_meV_per_atom": 29, "magnetic_order": "none"}, "notes_on_the_results": {"notes": ["Aligned by the mean electrostatic potential, HSE06's valence-band top lies 0.27 eV below r²SCAN+rVV10's, and its conduction-band bottom 0.12 eV above r²SCAN+rVV10's, whose gap is 1.58 eV with the supercell's settings. These values leave out spin–orbit coupling, which narrows the ground state's gap by 0.50 eV. The chemical potentials are bounded by the crystal's competing phases, calculated in our DFT code with r²SCAN+rVV10 at 0 K. Any lower form of its own formula is ignored. These energies put the crystal 23 meV per atom above its competing phases of other formulas, which is within the functional's error, so it is taken as level with them, which narrows the chemical potentials' range or fixes them.", "p-type limit: 0.67 eV, counted from the valence-band top into the gap. With the Fermi level there, interstitial Bi (3+) costs nothing. This is with chemical potentials, counted from the elements at 0 K, of −1.13 eV for Bi, −1.95 eV for In and 0.00 eV for S, in equilibrium with elemental S, solid Bi₂S₃ from the Materials Project and solid Bi₃In₅S₁₂ from the Materials Project.", "In that growth, with the Fermi level at the valence-band top, the formation energies, in the order in which the donors would pin it, are −2.01 eV for interstitial Bi (3+), −1.98 eV for interstitial In (3+), −0.57 eV for interstitial In (2+, spin 1/2), −1.23 eV for In on S (5+), −0.47 eV for the S vacancy (2+), −0.27 eV for In on S (4+, spin 1/2), −0.18 eV for In on S (3+), 0.25 eV for Bi on In (2+), 0.16 eV for S on Bi (+), 0.18 eV for Bi on In (+, spin 1/2), 1.18 eV for In on S (2+, spin 1/2), 0.69 eV for the S vacancy (+, spin 1/2), 0.75 eV for interstitial In (+), 0.84 eV for S on In (+) and 2.22 eV for In on S (+). Where a defect costs more at a greater charge, by these energies it never takes that charge with the Fermi level in the gap. Interstitial Bi (3+) has 6 S at 2.73 to 2.85 Å.", "n-type limit: 0.23 eV, counted from the conduction-band bottom into the gap. With the Fermi level there, the Bi vacancy (3−) costs nothing. By HSE06's edges that is too near the edge to tell whether n-type doping is hindered. This is with chemical potentials, counted from the elements at 0 K, of −0.19 eV for Bi, −1.01 eV for In and −0.63 eV for S, in equilibrium with solid Bi₂S₃ from the Materials Project, solid Bi₃In₅S₁₂ from the Materials Project and solid Bi₃In₄S₁₀ from the Materials Project.", "In that growth, with the Fermi level at the conduction-band bottom, the formation energies, in the order in which the acceptors would pin it, are −0.68 eV for the Bi vacancy (3−), −0.51 eV for the In vacancy (3−), 0.09 eV for the S vacancy (2−), 0.35 eV for In on Bi (2−), 0.25 eV for In on Bi (−, spin 1/2), 0.53 eV for interstitial S (2−), 0.32 eV for Bi on S (−), 1.05 eV for the Bi vacancy (2−, spin 1/2), 2.27 eV for In on S (3−), 2.14 eV for In on S (2−, spin 1/2), 1.83 eV for interstitial S (−, spin 1/2) and 2.01 eV for In on S (−). Where a defect costs more at a greater charge, by these energies it never takes that charge with the Fermi level in the gap. Around the Bi vacancy (3−), its 6 nearest S (at first 2.69 to 2.98 Å away) move about 0.05 Å outwards.", "Interstitial Bi (5+), interstitial Bi (4+), S on In (3+) and S on In (2+) are left out, since each doesn't hold that charge here, and takes electrons from the valence band or from distant atoms. The S vacancy (−) is left out, since it doesn't hold that charge here, and gives electrons to the conduction band or to distant atoms. Whether a defect holds a charge was tested only in PBEsol or r²SCAN, so a state that is left out might be held with the Fermi level between r²SCAN's band edge and HSE06's. A hole or an electron in a wide orbital that is made of a band's own states is taken to move with that band's edge from r²SCAN to HSE06. The formation energies above include that change, which is 0.53 eV for Bi on In (2+), 0.27 eV for Bi on In (+, spin 1/2), 0.27 eV for the Bi vacancy (2−, spin 1/2), 0.25 eV for In on Bi (2−) and 0.12 eV for In on Bi (−, spin 1/2).", "The remaining notes are on the crystal's structure and ground state.", "The crystal lies 29 meV per atom above another structure of this formula, one built by analogy with a form of InSbS₃, in space group Pnma."]}, "run_times": {"this_property": ["Our DFT code, r²SCAN single point, 2 runs (10 atoms): 7 s (36 k-points) and 39 s (150 k-points) on 4 vCPUs.", "Our DFT code, r²SCAN single point with band energies (10 atoms, 36 k-points, bands at 102 k-points): 7 s on 16 vCPUs (Intel Xeon).", "Our DFT code, r²SCAN single point with band energies, 4 runs (10 atoms): from 8 s (72 k-points, bands at 4 k-points) to 15 s (36 k-points, bands at 46 k-points) on 4 vCPUs (Intel Xeon), summing to 48 s.", "Our DFT code, HSE06 single point with band energies (10 atoms, 36 k-points, bands at 5 k-points): 73 s on 16 vCPUs (AMD EPYC).", "Our DFT code, r²SCAN DFPT Γ-point phonons, permittivity and Born charges with their ground state (10 atoms, 60 k-points, further k-points of its own for the field's response): 84 s on 4 vCPUs (AMD EPYC 9R45).", "pydefect, finite-size charge corrections, 99 runs: 2 to 3 s each on 4 vCPUs, summing to 3.4 min.", "Its runs, timed or not, include those on the perfect crystal, and any on an element, but not those behind its hull of competing phases."]}}